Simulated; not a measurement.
{"formula": "Cs2GaVCl6", "space_group": "Fm-3m", "property": "band gap", "method": {"name": "HSE06, without phonons or spin–orbit coupling", "program": "dft", "known_error": "In our tests on 44 magnetic insulators of 3d metals, HSE06 missed the measured gap, mostly an edge of absorption, by 0.7 eV on average, and was usually too wide."}, "notes": ["Whether the gap is direct is judged in the zone of the magnetic cell, which is twice as large as the crystal's primitive cell and folds its bands.", "HSE06 can hold up moments and open a false gap in a compound that is really a metal, as many with one d electron or a mixed valence are.", "The remaining notes are on the crystal's structure and ground state.", "r²SCAN+U+rVV10 can choose the wrong magnetic order, or give one to a crystal that really has none."], "values": {"band_gap_eV": 2.04, "gap_type": "indirect, but nearly direct", "least_direct_gap_eV": 2.07, "sizes_of_the_largest_moments_within_atomic_spheres_μB": {"V": 1.77}}, "structure": {"cell": {"a": 10.442}, "sites": [["Cs", "8c", 0.25, 0.25, 0.25], ["Ga", "4a", 0, 0, 0], ["V", "4b", 0.5, 0.5, 0.5], ["Cl", "24e", 0.2703, 0, 0]], "relaxed_in": "r²SCAN+U+rVV10 (U = 1 eV on V)", "starting_structure": "a calculated one from the Alexandria database"}, "ground_state": {"method": "r²SCAN+U+rVV10", "program": "dft", "energy_above_hull_meV_per_atom": 126, "band_gap_eV": 1.18, "magnetic_order": "antiferromagnetic"}, "run_times": {"this_property": ["HSE06 single point with band energies (20 atoms, 15 k-points, bands at 5 k-points, spin-polarised): 3.0 min on 16 vCPUs (Intel Xeon)."]}}